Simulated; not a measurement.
{"material": "amorphous As₁₂Se₈₈", "nominal_atomic_percent": {"As": 12.0, "Se": 88.0}, "how_its_cells_were_made": "A learned potential (a NEP) cooled 6 melts of about 100 atoms (starting temperature 1200 K) at 0.7 K/ps, under 0.3 GPa, and another, PET-MAD, annealed them. VASP, in r²SCAN+rVV10 without spin, then relaxed each glass's atoms and volume at 0 K. The melts were cooled under a load, which was chosen to bring six trial glasses near their measured densities. So fast a quench leaves more disorder than a real glass has, and the composition may really crystallise or unmix.", "cells": 6, "density": {"method": "The volume that VASP's r²SCAN+rVV10 gave after the learned potential's quench.", "known_error": "It was about 4% under the measured density in 32 chalcogenide glasses and films.", "g_per_cm3": 4.25}, "thermal_conductivity": {"method": "Calculated by the harmonic theory of Allen and Feldman, in r²SCAN+rVV10 without spin, by our plane-wave PAW DFT code. That relaxed each cell's atoms again at its volume, to 0.003 eV/Å, and found its force constants by perturbation theory, at 300 eV and Γ. They were interpolated to 4×4×4 wavevectors, with the long-ranged forces of the Born charges. Those forces are left out in cell 4, where the filled and empty levels at that k-point, which may be a defect's, lie within 0.5 eV, and the levels there are smeared by 0.05 eV. A mode's diffusivity sums its couplings to the others by the heat flux, and we gave that sum's delta function a Gaussian's standard deviation of 0.34 meV, which is four spacings of the lower half of the modes. The modes have Bose–Einstein statistics, and the structure is frozen at every temperature. Anharmonicity, the long free paths of sound waves, any electrons' heat and a film's interfaces are left out.", "known_error": "It usually reads low, and it failed its check on changes. For about 35 chalcogenide glasses and films at room temperature, it gave a median of about 0.75 of the measured value, and 0.6 to 1.15 for eight in ten. Most bulk selenides read about 0.7, as did Ge₂Sb₂Te₅, the best-measured film, while one laboratory's films and two Te-rich glasses mostly read high. It followed the changes among bulk Ge–Ga–Se glasses, but among like tellurides it did worse than assuming none. Other temperatures are unchecked, and many such glasses soften or crystallise below 600 K.", "numerical_tests": "In tests on about ten chalcogenide cells, another k-point moved the value at 300 K by up to 4%, and the recommended 500 eV by about 1% at most. Leaving out the Born charges' forces lowered it by 2 to 6%. VASP's force constants, with our own sum, gave 7% more in one cell. Twice the atoms moved GeSe₂'s by −1 ± 3%.", "cautions": ["Some of these results are doubtful; see the notes after them."], "at_300_k_w_per_m_k": 0.137, "its_standard_error_over_the_cells": 0.004, "by_cell_at_300_k_w_per_m_k": {"1": 0.143, "2": 0.137, "3": 0.147, "4": 0.139, "5": 0.136, "6": 0.122}, "thermal_diffusivity_at_300_k_mm2_per_s": 0.107, "by_temperature_w_per_m_k": {"100 K": 0.127, "150 K": 0.133, "200 K": 0.135, "250 K": 0.137, "300 K": 0.137, "400 K": 0.138, "500 K": 0.138, "600 K": 0.139}, "notes_on_the_results": {"cautions": ["In cells 3 and 6, some interpolated modes away from Γ are imaginary, and are left out."]}}, "minimum_thermal_conductivity": {"method": "Cahill and Pohl's formula, for comparison, with the speeds of sound from Voigt's averages of VASP's r²SCAN+rVV10 elastic constants. For those a learned potential proposed how the ions follow a strain.", "known_error": "It reads high. For about 35 chalcogenides, the value at 300 K was a median 1.3 times the measured one, and 1.1 to 2.1 for eight in ten. Such cells' Young's moduli average about 14% under the measured ones, so the speeds are probably a little low.", "longitudinal_and_transverse_speeds_km_per_s": [2.01, 1.04], "at_300_k_w_per_m_k": 0.23, "at_high_temperature_w_per_m_k": 0.23}, "thermodynamics": {"method": "Our harmonic sums over the same r²SCAN+rVV10 modes of our DFT code, at constant volume.", "known_error": "They weren't checked against measurements. They leave out anharmonicity, expansion, the glass transition and the configurational entropy.", "heat_capacity_j_per_g_k": {"100 K": 0.23, "150 K": 0.269, "200 K": 0.287, "250 K": 0.297, "300 K": 0.303, "400 K": 0.309, "500 K": 0.312, "600 K": 0.314}, "vibrational_entropy_at_300_k_j_per_k_and_mole_of_atoms": 44.3, "zero_point_energy_mev_per_atom": 24.5}, "vibrations": {"method": "Our sums over the same harmonic r²SCAN+rVV10 modes and Allen–Feldman diffusivities of our DFT code, with the cells pooled. A participation ratio is 1 where all atoms share a mode's energy equally.", "known_error": "They weren't checked against measurements. In four cells of various glasses, VASP's wavenumbers agreed within about 5 cm⁻¹ (root mean square). So small a cell describes the lowest band poorly, and overstates a localised mode's participation ratio.", "columns": ["per cent of the modes", "their mean diffusivity in mm²/s", "per cent of the conductivity at 300 K", "their mean participation ratio at Γ", "per cent of the infrared intensity at Γ, by the Born charges of cells 1, 2, 3, 5 and 6"], "by_wavenumber_per_cm": {"0 to 20": [4.1, 0.379, 15.1, 0.46, 0.3], "20 to 40": [11.7, 0.24, 27.6, 0.51, 1.3], "40 to 60": [12.8, 0.174, 21.9, 0.49, 2.7], "60 to 80": [10.7, 0.13, 13.6, 0.45, 4.0], "80 to 100": [9.1, 0.095, 8.3, 0.39, 3.7], "100 to 120": [8.8, 0.066, 5.6, 0.31, 4.7], "120 to 140": [6.0, 0.034, 1.9, 0.2, 3.0], "140 to 160": [1.6, 0.006, 0.1, 0.07, 0.8], "160 to 180": [0.1, 0.001, 0.0, 0.03, 0.0], "180 to 200": [0.7, 0.006, 0.0, 0.05, 3.8], "200 to 220": [5.5, 0.018, 0.9, 0.11, 24.4], "220 to 240": [8.6, 0.025, 1.9, 0.17, 25.8], "240 to 260": [9.5, 0.022, 1.8, 0.18, 14.0], "260 to 280": [9.3, 0.015, 1.2, 0.14, 9.8], "280 to 300": [1.2, 0.002, 0.0, 0.04, 1.2], "300 to 320": [0.1, 0.0, 0.0, 0.02, 0.6]}}, "dielectric_response": {"method": "Perturbation theory in r²SCAN+rVV10 by our DFT code, on one shifted k-point, with the ions' part from the harmonic modes at Γ. One soft mode can dominate that part in a cell, so these are medians over cells 1, 2, 3, 5 and 6.", "known_error": "These weren't checked against measurements, and defect levels in a quenched cell's gap can inflate them. In 99 chalcogenide cells the electronic constant was a median 6% above that of a method in VASP, and the static one 9%. In cell 1, the program warned that the k-points may be too few for this response.", "electronic_dielectric_constant": 7.51, "static_dielectric_constant": 9.59, "mean_born_charges_e": {"As": 1.6, "Se": -0.22}}, "run_times": ["r²SCAN+rVV10 relaxation, perturbation theory with a field and Allen–Feldman sums in our DFT code, 5 runs (100 atoms): 1,232 to 1,602 s each on 16 vCPUs (AMD EPYC).", "r²SCAN+rVV10 relaxation, perturbation theory and Allen–Feldman sums in our DFT code (100 atoms): 1,281 s on 16 vCPUs (AMD EPYC)."]}